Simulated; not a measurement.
{"formula": "Fe5Co3", "space_group": "C2", "property": "orbital make-up of the electronic states", "method": {"name": "r²SCAN, with Löwdin's projections of the states", "program": "our DFT code", "known_error": "In our tests on 61 crystals, our DFT code and VASP agreed within 0.05 eV on a centre and 1 point on a share nine times in ten, but another choice of orbitals often changes a share by 10 to 60% of itself, and typically moves a centre by 0.1 eV, or by 0.3 for an early metal's d and 0.7 for a metal's p."}, "notes": ["Our DFT code projects the states on free atoms' orbitals, made orthogonal by Löwdin's method, and our own script averages over energy, so counts and shares are approximate.", "A shell's centre is the mean energy of the middle 80% of its filled states, over all its element's atoms, and its marks are the means around their 10% and 90% points. Its count includes its share of the bonds, so a formally empty shell has one too.", "Energies are from the Fermi level, and states are counted down to −12 eV. A shell may have gaps between its marks, so its centre is a mean and needn't be a level. Weight in a distant band can pull a mark far out, and the centre too.", "Densities of states are of both spins, and are converged to about 5%, except beside narrow peaks and in dips. Those at the Fermi level are averaged over about 0.1 eV, so beside a steep edge they take in its tail.", "The rest of the states lies in shells that aren't named, such as most elements' outer s, or in no orbital, as between the atoms. Most metals' empty p shells aren't projected on, so their neighbours' counts and shares take in part of that weight.", "The remaining notes are on the crystal's structure and ground state.", "r²SCAN puts the magnetic metals Cr, Fe and Co too low in energy beside many of their compounds, so one that has been made can seem unstable, most of all where that element is among its competing phases.", "r²SCAN can give a metal moments that are too large, or that the real one lacks, and can choose the wrong order."], "caution": "The crystal's structure or ground state is in some doubt; see the notes after the results.", "structure": {"cell": {"a": 4.911, "b": 8.052, "c": 4.91, "beta": 109.44}, "sites": [["Fe", "2a", 0, 0, 0], ["Fe", "2a", 0, 0.4906, 0], ["Fe", "2b", 0, 0.993, 0.5], ["Fe", "4c", 0.2508, 0.7468, 0.2514], ["Co", "2b", 0, 0.4948, 0.5], ["Co", "4c", 0.2478, 0.7445, 0.75]], "relaxed_in": "r²SCAN", "starting_structure": "a calculated one from the Alexandria database"}, "values": {"filled_shells": {"Fe 3d": {"electrons_per_atom": 6.7, "centre_eV": -2.89, "lower_mark_eV": -5.0, "upper_mark_eV": -1.2}, "Co 3d": {"electrons_per_atom": 7.8, "centre_eV": -2.89, "lower_mark_eV": -4.9, "upper_mark_eV": -1.4}}, "states_at_the_fermi_level_per_eV_per_atom": 0.34, "mean_states_per_eV_per_atom_in_ranges_from_the_fermi_level": {"−1.5 to 0 eV": 0.78, "−0.3 to 0 eV": 0.33, "0 to 0.3 eV": 0.4, "0 to 1.5 eV": 0.79}, "shares_at_the_fermi_level_percent": {"Fe 3d": 51, "Co 3d": 24, "the rest": 25}, "states_at_the_fermi_level_per_eV_per_atom_of_its_element": {"Fe 3d": 0.28, "Co 3d": 0.22}}, "ground_state": {"method": "r²SCAN", "program": "our DFT code", "energy_above_hull_meV_per_atom": 28, "magnetic_order": "ferromagnetic"}, "notes_on_the_results": {"notes": ["Within 1.5 eV of the Fermi level the density of states, per eV and atom and averaged over about 0.1 eV, is highest (1.79) at the lower end of that range. Within 1.5 eV of the Fermi level it is lowest (0.32) at −0.10 eV.", "The remaining notes are on the crystal's structure and ground state.", "Another structure of this formula, one from the Materials Project in space group Im-3m, lies 28 meV per atom below the crystal."]}, "run_times": {"this_property": ["Our DFT code, r²SCAN single point with density of states (8 atoms, 648 k-points, 3,584-point k-mesh for the density of states, spin-polarised): 3.4 min on 16 vCPUs (Intel Xeon)."]}}